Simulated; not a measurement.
{"formula": "Cs3TlFe2Cl8", "space_group": "C2", "property": "Bader charges", "method": {"name": "r²SCAN+U+rVV10 (U = 2.5 eV on Fe), with Bader's analysis of the density", "program": "our DFT code", "known_error": "In our tests on over 100 crystals, our DFT code's and VASP's mean charges of an element differed by 0.01 e in the median, and by about 0.3 e at most, in perchlorates, where our DFT code's match a calculation with all the electrons."}, "notes": ["A Bader charge is not an oxidation state: in a salt it's usually smaller, and in an alloy it also counts how the atoms share the space.", "Our own script averages the atoms' charges, and gives any maximum of the density on a bond between two like atoms of a non-metal or metalloid to those atoms.", "The values leave out spin–orbit coupling.", "The remaining notes are on the crystal's structure and ground state.", "In our tests on five chlorides and bromides, the gap in r²SCAN with a U was up to 1.5 eV too narrow.", "r²SCAN+U+rVV10 can choose the wrong magnetic order, or give one to a crystal that really has none.", "With a U, an order of the d orbitals can distort a crystal far more than it really does."], "caution": "The crystal's structure or ground state is in some doubt; see the notes after the results.", "structure": {"cell": {"a": 12.868, "b": 7.475, "c": 9.431, "beta": 91.54}, "sites": [["Cs", "2a", 0, 0, 0], ["Cs", "4c", 0.1762, 0.5542, 0.3417], ["Tl", "2b", 0, 0.1107, 0.5], ["Fe", "4c", 0.1676, 0.574, 0.813], ["Cl", "4c", 0.0494, 0.3475, 0.7779], ["Cl", "4c", 0.0822, 0.801, 0.6745], ["Cl", "4c", 0.1878, 0.0205, 0.3269], ["Cl", "4c", 0.2244, 0.7239, 0.0106]], "relaxed_in": "r²SCAN+U+rVV10 (U = 2.5 eV on Fe)", "starting_structure": "a calculated one from the Alexandria database"}, "values": {"mean_charges_e": {"Cs": 0.88, "Tl": 0.73, "Fe": 1.31, "Cl": -0.75}, "mean_basin_volumes_Å3": {"Cs": 39.4, "Tl": 31.1, "Fe": 13.2, "Cl": 33.9}}, "ground_state": {"method": "r²SCAN+U+rVV10", "program": "our DFT code", "energy_above_hull_meV_per_atom": 58, "magnetic_order": "antiferromagnetic"}, "notes_on_the_results": {"notes": ["The remaining notes are on the crystal's structure and ground state.", "The crystal's relaxation moved far from the starting structure.", "The crystal's relaxation began in space group P-3m1 with 14 atoms in the primitive cell, and didn't keep that symmetry."]}, "run_times": {"this_property": ["Our DFT code, r²SCAN+U+rVV10 single point with Bader charges (14 atoms, 84 k-points, spin-polarised): 86 s on 16 vCPUs (Intel Xeon)."]}}